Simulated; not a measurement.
{"formula": "Bi2Se3", "space_group": "Pnma", "property": "surface energy and band edges", "of": {"face": "(1 0 0)", "termination": "Se, with Bi at 0.73 Å beneath it as cut"}, "method": {"name": "r²SCAN+rVV10 on a slab, with HSE06 for the band edges that are marked so", "program": "dft", "known_error": "In our tests on ten faces, ionisation energies were on average 0.4 eV off in HSE06 and 0.8 in r²SCAN, and up to 1.1 and 1.7 too low (MgO), and seven faces' affinities 0.3 and 0.4 eV off on average, and up to 0.9 and 1.2; the surface energy is untested."}, "notes": ["Layers, chains or molecules can stay where the learned potential left them, with forces under the limit, so the outer atoms' moves are unsure.", "The cut breaks only long contacts, 8.4 Bi–Se (3.50 Å) per nm², for the two new faces together.", "The slab is bare and stoichiometric. A learned potential (PET-OMat) chose its cut and starting positions, from which r²SCAN+rVV10 relaxed it, with its middle held. A reconstruction may have been missed.", "The remaining notes are on the crystal's structure and ground state.", "A real form can lie above another if it is made at high pressure or temperature. DFT can also misrank two forms, as r²SCAN puts rutile above anatase, and hcp Co above bcc.", "Without spin–orbit coupling, the gap in r²SCAN+rVV10 of a compound of Pb, Bi or Po can be far wider than the real one, as it is in PbTe and Bi₂Te₃.", "With spin–orbit coupling a gap in r²SCAN+rVV10 is usually too narrow, so it needn't be nearer the real one than the gap without."], "caution": "The crystal's structure or ground state is in some doubt; see the notes after the results.", "structure": {"cell": {"a": 11.963, "b": 4.121, "c": 11.541}, "sites": [["Bi", "4c", 0.0147, 0.25, 0.171], ["Bi", "4c", 0.3449, 0.25, 0.9614], ["Se", "4c", 0.0534, 0.25, 0.633], ["Se", "4c", 0.2161, 0.25, 0.3027], ["Se", "4c", 0.3745, 0.25, 0.5531]], "relaxed_in": "r²SCAN+rVV10", "starting_structure": "a measured one from the Crystallography Open Database", "slab": {"atoms": 40, "thickness_A": 23.9, "surface_cell": {"a": 4.12, "b": 11.54, "gamma": 90.0}}}, "values": {"surface_energy_J_per_m2": 0.26, "ionisation_energy_eV": 5.49, "electron_affinity_eV": 4.23, "ionisation_energy_hse06_eV": 5.67, "electron_affinity_hse06_eV": 4.14, "gap_at_face_eV": 1.27, "tensile_surface_stress_averaged_over_directions_N_per_m": 0.3, "outer_atoms_move_out_from_slab_middle_A": {"Se": 0.12}}, "ground_state": {"method": "r²SCAN+rVV10", "program": "dft", "energy_above_hull_meV_per_atom": 11, "magnetic_order": "none"}, "notes_on_the_results": {"notes": ["The values leave out spin–orbit coupling, which takes the crystal's gap from 1.27 to 0.79 eV, and can move both band edges.", "The remaining notes are on the crystal's structure and ground state.", "The crystal lies 11 meV per atom above another structure of this formula, a measured one (COD 9011965) in space group R-3m.", "The ground state's band edges weren't searched for again with spin–orbit coupling, so its gap with that may be too wide."]}, "run_times": {"this_property": ["The learned potential PET-OMat, first guess at the structure, which DFT may not use (20 atoms): 9 s on 4 vCPUs (Intel Xeon).", "The learned potential PET-OMat, screening and relaxations of candidate slabs, 3 runs (at most 128 atoms): from 92 s (1 face) to 9.2 min (14 faces) on 16 vCPUs (AMD EPYC), summing to 12 min.", "r²SCAN+rVV10 relaxation in a fixed cell, 6 runs (cell with vacuum): from 24 s (20 atoms, 8 k-points, 5 steps) to 2.0 min (60 atoms, 6 k-points, 7 steps) on 16 vCPUs (AMD EPYC), summing to 6.9 min.", "r²SCAN+rVV10 single point, 4 runs (20 atoms): from 28 s (30 k-points) to 55 s (10 k-points, cell with vacuum) on 4 vCPUs (AMD EPYC), summing to 2.5 min.", "r²SCAN+rVV10 single point, 8 runs: from 20 s (20 atoms, 98 k-points) to 98 s (60 atoms, 14 k-points, cell with vacuum) on 16 vCPUs (AMD EPYC), summing to 5.8 min.", "r²SCAN+rVV10 single point with band energies, 3 runs (cell with vacuum): from 87 s (40 atoms, 10 k-points, bands at 21 k-points) to 2.3 min (60 atoms, 10 k-points, bands at 21 k-points) on 16 vCPUs (AMD EPYC), summing to 5.9 min.", "r²SCAN+rVV10 single point with band energies, 2 runs (20 atoms, bands at 1 k-point): 23 s (12 k-points) and 36 s (32 k-points) on 4 vCPUs (AMD EPYC).", "HSE06 single point with band energies (20 atoms, 32 k-points, bands at 5 k-points): 62 s on 32 vCPUs (AMD EPYC).", "HSE06 single point, 2 runs (cell with vacuum): 7.9 min (20 atoms, 6 k-points) and 55 min (40 atoms, 3 k-points) on 16 vCPUs.", "HSE06 single point (40 atoms, 4 k-points, cell with vacuum): 25 min on 32 vCPUs (AMD EPYC).", "Together these used 39 vCPU-hours.", "These runs were for 3 cuts of its faces together."]}}